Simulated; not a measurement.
{"formula": "KLiBiF6", "space_group": "P-31c", "property": "relaxed structure and formation energy", "method": {"name": "r²SCAN", "program": "dft", "known_error": "On oxides and halides in our tests, it missed measured formation enthalpies by 0.07 eV per atom and volumes by 1% on average. Its competing phases and elements may have used any of our builds. Put on one zero, their energies agreed within 0.13 meV per atom in nine of ten, but about one magnetic run in fifty ended in another state."}, "notes": ["A learned potential took the relaxation's first steps, and DFT finished it. No distortion of lower symmetry was looked for, except any that an order of spins or orbitals brings, so the crystal may be unstable against one.", "The values with spin–orbit coupling rest on a further run, with no atom moved and the spins started along c. All the others leave it out. In our tests on four compounds of Pb, formation energies lay 0.12 eV per atom below measured enthalpies on average without the coupling, and 0.03 below with it.", "Without spin–orbit coupling, which lowers free atoms of Tl, Pb, Bi and Po, the cohesive energy is too high.", "The formation energy is relative to bcc K, bcc Li, rhombohedral Bi and F₂ molecules.", "Our list of phases has no other structure of this formula, so none was compared.", "Its gap is called direct or indirect in the zone of the magnetic cell, which is twice as large as the crystal's primitive cell and folds its bands.", "r²SCAN can choose the wrong magnetic order, or give one to a crystal that really has none."], "caution": "Some of these results are doubtful; see the notes after them.", "values": {"formation_energy_eV_per_atom": -2.613, "energy_above_hull_meV_per_atom": 96, "cohesive_energy_eV_per_atom": 3.72, "band_gap_eV": 0.55, "gap_is_direct": false, "least_direct_gap_eV": 0.66, "density_g_per_cm3": 4.05, "volume_Å3_per_atom": 16.81, "magnetic_order": "antiferromagnetic", "kind_of_order_is_decided_in_this_method": true, "net_moment_μB_per_formula_unit": 0.0, "formation_energy_with_spin_orbit_eV_per_atom": -2.55, "band_gap_with_spin_orbit_eV": 0.56, "dimensions_of_bonding": 3, "is_polar": false, "nearest_neighbours_Å": {"Li–F": 2.05, "Bi–F": 2.14, "K–F": 2.67}, "neighbours": {"K": "6 F at 2.67 Å [KF₆ octahedron, angles 83 to 97°]", "Li": "6 F at 2.05 Å [LiF₆ octahedron, angles 83 to 95°]", "Bi": "6 F at 2.14 Å [BiF₆ octahedron, angles 79 to 95°]", "F": "1 Li at 2.05 Å, 1 Bi at 2.14 Å and 1 K at 2.67 Å"}, "shortest_distances_of_other_pairs_Å": {"Li–Bi": 3.19}, "lowest_mixture_of_other_formulas": [{"formula": "K2BiF7", "space_group": "P2_1/c", "share_of_atoms": 0.417, "formation_energy_eV_per_atom": -2.562, "structure_is_by_analogy": true}, {"formula": "KBi4F13", "space_group": "I-4", "share_of_atoms": 0.25, "formation_energy_eV_per_atom": -2.687, "structure_is_by_analogy": true}, {"formula": "LiF", "space_group": "Fm-3m", "share_of_atoms": 0.222, "formation_energy_eV_per_atom": -3.171, "structure_is_from": "the Materials Project"}, {"formula": "KBiF6", "space_group": "Ia-3", "share_of_atoms": 0.111, "formation_energy_eV_per_atom": -2.385, "structure_is_from": "the Materials Project"}], "energy_above_that_mixture_meV_per_atom": 96}, "structure": {"cell": {"a": 5.517, "c": 11.476}, "sites": [["K", "2b", 0, 0, 0], ["Li", "2c", "1/3", "2/3", 0.25], ["Bi", "2d", "2/3", "1/3", 0.25], ["F", "12i", 0.0122, 0.3778, 0.1491]], "relaxed_in": "r²SCAN", "before_relaxation": {"source": "a calculated one from the Alexandria database", "space_group": "P-31c", "cell": {"a": 5.648, "c": 11.468}, "sites": [["K", "2b", 0, 0, 0], ["Li", "2c", "1/3", "2/3", 0.25], ["Bi", "2d", "2/3", "1/3", 0.25], ["F", "12i", 0.0099, 0.3794, 0.1473]]}}, "notes_on_the_results": {"notes": ["The hull is built from a list of measured and predicted phases of these elements, in the same method. Most of those were relaxed by a learned potential and then loosely by DFT, which in a few left the potential's cell as it was. Unlike the crystal, the competing phases and elements weren't searched for opposed orders of spins that no one atom holds, which could lower some of them.", "Through its 6 F, Li shares edges with 3 Bi. Through its 6 F, Bi shares edges with 3 Li. That count leaves out K.", "Each spin is spread over several atoms or lies between them. The spin density's absolute value adds up to 1.09 μB per formula unit, and the moments within atomic spheres, without their signs, to 0.86. The state that counts as parallel spins has a net moment of 1.00 μB per formula unit.", "Spin–orbit coupling changes the gap by at most a third, and on average narrows the direct gaps by under a third of the least one, so the bands are taken not to be inverted by it. Its band edges weren't searched for again with spin–orbit coupling, so its gap with that may be too wide.", "Where a spin is spread over several atoms, as here, the gap in r²SCAN was typically about half of HSE06's in our tests.", "By the formula's charges, its Bi has a partly filled s shell, so in the real crystal those ions may split into two valences, and have no moments. In our tests the lowest forms of BaBiO₃, SrBiO₃ and BiO₂ had two Bi sites and no moments."]}, "run_times": {"relaxation_and_ground_state": ["The learned potential PET-MAD, first guess at the structure, which DFT may not use (18 atoms): 15 s on 4 vCPUs (Intel Xeon).", "r²SCAN single point, 6 runs (18 atoms): from 8 s (48 k-points, light settings) to 24 s (100 k-points, spin-polarised, light settings) on 4 vCPUs (Intel Xeon), summing to 92 s.", "r²SCAN single point, 5 runs: from 8 s (18 atoms, 196 k-points, spin-polarised) to 12 s (36 atoms, 24 k-points, spin-polarised, light settings) on 16 vCPUs (Intel Xeon), summing to 51 s.", "r²SCAN relaxation, 3 runs (18 atoms): from 9 s (75 k-points, spin-polarised, 7 steps) to 11 s (196 k-points, 2 steps) on 16 vCPUs, summing to 30 s.", "r²SCAN single point, 15 runs (spin-polarised): from 10 s (18 atoms, 32 k-points, light settings) to 3.6 min (36 atoms, 96 k-points) on 4 vCPUs (Intel Xeon), summing to 20 min.", "r²SCAN single point (36 atoms, 96 k-points, spin-polarised): 1.9 min on 16 vCPUs (Intel Xeon).", "r²SCAN single point with band energies, 2 runs (36 atoms, 96 k-points, spin-polarised): 80 s (bands at 31 k-points) and 2.7 min (bands at 93 k-points) on 16 vCPUs (Intel Xeon).", "r²SCAN single point with band energies, 2 runs (36 atoms, spin-polarised): 3.0 min (24 k-points, bands at 12 k-points) and 4.7 min (96 k-points, bands at 10 k-points) on 4 vCPUs (Intel Xeon).", "r²SCAN+SOC single point with band energies (36 atoms, 24 k-points, bands at 12 k-points): 11 min on 16 vCPUs (Intel Xeon).", "Together these used 6.9 vCPU-hours."]}}